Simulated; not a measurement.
{"formula": "YbH2", "space_group": "Fm-3m", "property": "magnetic moments under pressure", "method": {"name": "r²SCAN, from cells of slightly less and more volume with the shape and atoms relaxed, at 0 K", "program": "dft", "known_error": "In our tests of r²SCAN on three strongly magnetic metals, the net moment's fall with pressure was within 12% of the measured one in two of them, but three times too small in YFe₂, and in 29 crystals whose d ln m/d ln V was 1 or more, another meta-GGA found no magnetic order in half, and typically differed by a factor of two in the rest."}, "notes": ["The values leave out spin–orbit coupling.", "The remaining notes are on the crystal's structure and ground state.", "r²SCAN binds trivalent Yb too weakly, by about 0.6 eV for each Yb atom beyond its usual error, and divalent YbCl₂ by 0.4, in our tests against measurement. It also puts Yb's filled 4f levels too high, which narrows the gap of a compound of divalent Yb or closes it."], "caution": "The crystal's structure or ground state is in some doubt; see the notes after the results.", "structure": {"cell": {"a": 5.217}, "sites": [["Yb", "4a", 0, 0, 0], ["H", "8c", 0.25, 0.25, 0.25]], "relaxed_in": "r²SCAN", "starting_structure": "a calculated one from the Materials Project"}, "values": {"log_moment_slope_with_log_volume": -2.86, "hydrostatic_bulk_modulus_GPa": 56.9}, "measured": ["Measured on YbH2 (Pnma): bulk modulus 40.2 GPa (powder, compression in methanol-ethanol).", "Measured on YbH2 (orthorhombic Pnma): bulk modulus 40.2 GPa (Murnaghan equation of state, high-pressure XRD)."], "ground_state": {"method": "r²SCAN", "program": "dft", "energy_above_hull_meV_per_atom": 0, "magnetic_order": "antiferromagnetic", "kind_of_order_is_decided_in_this_method": false}, "notes_on_the_results": {"notes": ["With 2% less and more volume (steps of 0.02 in ln V), and the shape and atoms relaxed, in the same magnetic order, the pressure changes by +1.19 and −1.09 GPa, which is a bulk modulus of 56.9 GPa.", "The integral of the spin density's size, which is 0.08 μB per atom, changes by +5.69% when squeezed and by −5.74% when stretched, so d ln m/d ln V is −2.86.", "The remaining notes are on the crystal's structure and ground state.", "The magnetic order is undecided, since the lowest states are too close to rank with confidence. DFT often gives a metal weak moments that the real one lacks, so this one's may not be real.", "Spin–orbit coupling takes the ground state's density of states at the Fermi level from 1.13 to 1.55 per eV per atom. So large a change may come from a sharp peak, and is then unreliable."]}, "run_times": {"this_property": ["r²SCAN relaxation in a fixed cell, 5 runs (6 atoms, 1,323 k-points, spin-polarised): from 14 s (1 step) to 53 s (3 steps) on 16 vCPUs (AMD EPYC), summing to 3.1 min."]}}